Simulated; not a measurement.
{"formula": "Tl2AlF5", "space_group": "Cmcm", "property": "surface energy and band edges", "of": {"face": "(1 0 0)", "termination": "half a plane of Tl, with F at 0.41 Å beneath it as cut"}, "method": {"name": "r²SCAN on a slab, with HSE06 for the band edges that are marked so", "program": "dft", "known_error": "In our tests on ten faces, ionisation energies were on average 0.4 eV off in HSE06 and 0.8 in r²SCAN, and up to 1.1 and 1.7 too low (MgO), and seven faces' affinities 0.3 and 0.4 eV off on average, and up to 0.9 and 1.2; the surface energy is untested."}, "notes": ["The cut leaves half of one plane on each side, and a face that ends in a whole plane can have very different values.", "The cut breaks 30.4 Tl–F (2.90 to 3.14 Å) bonds per nm², for the two new faces together.", "The slab is bare and stoichiometric. A learned potential (PET-OMat) chose its cut and starting positions, from which r²SCAN relaxed it, with its middle held. A reconstruction may have been missed.", "The remaining notes are on the crystal's structure and ground state.", "Without spin–orbit coupling, the gap in r²SCAN of a halide of Tl or Pb is typically about 10% too narrow.", "With spin–orbit coupling a gap in r²SCAN is usually too narrow, so it needn't be nearer the real one than the gap without."], "caution": "The crystal's structure or ground state is in some doubt; see the notes after the results.", "structure": {"cell": {"a": 8.831, "b": 8.831, "c": 7.456}, "sites": [["Tl", "8g", 0.2494, 0.252, 0.25], ["Al", "4a", 0, 0, 0], ["F", "4c", 0, 0.0042, 0.25], ["F", "8e", 0.203, 0, 0], ["F", "8f", 0, 0.203, 0.5048]], "relaxed_in": "r²SCAN", "starting_structure": "a measured one from the Crystallography Open Database", "slab": {"atoms": 80, "thickness_A": 22.1, "surface_cell": {"a": 7.46, "b": 8.83, "gamma": 90.0}}}, "values": {"surface_energy_J_per_m2": 0.16, "ionisation_energy_eV": 6.28, "electron_affinity_eV": 2.02, "ionisation_energy_hse06_eV": 6.63, "electron_affinity_hse06_eV": 1.72, "gap_at_face_eV": 4.25, "tensile_surface_stress_averaged_over_directions_N_per_m": 0.3, "outer_atoms_move_out_from_slab_middle_A": {"Tl": -0.11}}, "ground_state": {"method": "r²SCAN", "program": "dft", "energy_above_hull_meV_per_atom": 12, "magnetic_order": "none"}, "notes_on_the_results": {"notes": ["The values leave out spin–orbit coupling, which takes the crystal's gap from 4.25 to 4.11 eV, and can move both band edges.", "Another cut of this face gives 0.16 J/m².", "The remaining notes are on the crystal's structure and ground state.", "The crystal's relaxation moved far from the starting structure.", "Its volume ends 6% smaller and its cell's b ends 12% shorter than in the measured structure from which it began, which is beyond the usual error.", "The crystal's structure is within 0.1 Å of space group P4/mmm."]}, "run_times": {"this_property": ["The learned potential PET-OMat, first guess at the structure, which DFT may not use (16 atoms): 10 s on 4 vCPUs (AMD EPYC).", "The learned potential PET-OMat, screening and relaxations of candidate slabs, 3 runs (at most 128 atoms): from 52 s (1 face) to 13 min (12 faces) on 16 vCPUs, summing to 16 min.", "r²SCAN relaxation in a fixed cell, 9 runs (cell with vacuum): from 17 s (48 atoms, 6 k-points, 4 steps) to 38 s (48 atoms, 6 k-points, 11 steps) on 16 vCPUs (Intel Xeon), summing to 4.1 min.", "r²SCAN single point, 9 runs (cell with vacuum): from 9 s (32 atoms, 12 k-points) to 29 s (80 atoms, 9 k-points) on 16 vCPUs (Intel Xeon), summing to 2.7 min.", "r²SCAN single point, 7 runs: from 16 s (16 atoms, 48 k-points) to 57 s (48 atoms, 4 k-points, cell with vacuum) on 4 vCPUs (Intel Xeon), summing to 4.2 min.", "r²SCAN single point with band energies, 4 runs (bands at 16 k-points, cell with vacuum): from 41 s (48 atoms, 12 k-points) to 69 s (80 atoms, 9 k-points) on 16 vCPUs (Intel Xeon), summing to 3.5 min.", "r²SCAN single point with band energies, 2 runs (16 atoms, bands at 1 k-point): 12 s (3×3×3 k-mesh) and 15 s (32 k-points) on 4 vCPUs (Intel Xeon).", "HSE06 single point with band energies (16 atoms, 3×3×3 k-mesh, bands at 1 k-point): 18 s on 16 vCPUs (AMD EPYC).", "HSE06 single point, 4 runs (4 k-points, cell with vacuum): from 24 s (32 atoms) to 1.7 min (48 atoms) on 16 vCPUs (Intel Xeon), summing to 5.0 min.", "Together these used 8.6 vCPU-hours.", "These runs were for 5 cuts of its faces together."]}}